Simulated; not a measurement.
{"formula": "Ti5TaCo4", "space_group": "P4/mmm", "property": "plasma frequency and Fermi velocity", "method": {"name": "r²SCAN", "program": "The DFT code and BoltzTraP2 26.3.1", "known_error": "In our tests on 28 metals, its plasma frequencies missed the measured ones by 13% in the median and were mostly too high, most of all in the magnets Fe and FeSn, at 1.7 and 2.6 times the measured."}, "notes": ["BoltzTraP2 interpolated the bands from 952 irreducible k-points. The sums over the Fermi surface are at 300 K, without spin–orbit coupling. The plasma frequency is Drude's, unscreened. All electrons are taken to have one mean free path λ, which isn't calculated. Correlations that make electrons heavier are left out.", "These are the figures of the magnetic order that is given, and can change much with that order.", "The remaining notes are on the crystal's structure and ground state.", "r²SCAN puts the magnetic metals Cr, Fe and Co too low in energy beside many of their compounds, so one that has been made can seem unstable, most of all where that element is among its competing phases.", "r²SCAN can give a metal moments that are too large, or that the real one lacks, and can choose the wrong order."], "caution": "The crystal's structure or ground state is in some doubt; see the notes after the results.", "values": {"plasma_frequency_eV": 3.65, "rms_fermi_velocity_1e5_m_per_s": 3.3, "resistivity_times_mean_free_path_1e-16_ohm_m2": 13.4, "lowest_plasma_frequency_eV": 2.71, "highest_plasma_frequency_eV": 4.04, "resistivity_times_mean_free_path_along_best_axis_1e-16_ohm_m2": 11.2, "resistivity_times_mean_free_path_along_worst_axis_1e-16_ohm_m2": 22.8, "spin_polarisation_of_current_percent": 26}, "structure": {"cell": {"a": 2.986, "c": 15.916}, "sites": [["Ti", "1a", 0, 0, 0], ["Ti", "2g", 0, 0, 0.1879], ["Ti", "2g", 0, 0, 0.3766], ["Ta", "1d", 0.5, 0.5, 0.5], ["Co", "2h", 0.5, 0.5, 0.0937], ["Co", "2h", 0.5, 0.5, 0.282]], "relaxed_in": "r²SCAN", "starting_structure": "a calculated one from the Alexandria database"}, "ground_state": {"method": "r²SCAN", "program": "dft", "energy_above_hull_meV_per_atom": 17, "magnetic_order": "ferromagnetic", "kind_of_order_is_decided_in_this_method": false}, "notes_on_the_results": {"notes": ["The plasma frequency is 4.04 eV in the ab plane and 2.71 along c, with a root mean square of 3.65.", "The resistivity times λ is 11.2 × 10⁻¹⁶ Ω m² in the ab plane and 22.8 along c, with a harmonic mean of 13.4.", "The mean plasma frequency is 2.90 eV for the majority spin and 2.23 eV for the minority spin, which add in squares. In these sums the two spins have 0.42 and 0.24 states per eV and atom, with root-mean-square velocities of 3.29 and 3.32 × 10⁵ m/s. With one relaxation time, the current's spin polarisation is 26%, in favour of the majority spin.", "The remaining notes are on the crystal's structure and ground state.", "The magnetic order is undecided, since the lowest states are too close to rank with confidence."]}, "run_times": {"this_property": ["r²SCAN single point with band energies, 8 runs (10 atoms, 676 k-points, spin-polarised): from 15 s (bands at 63 k-points) to 37 s (bands at 320 k-points) on 16 vCPUs (AMD EPYC), summing to 3.8 min.", "BoltzTraP2, band interpolation and Boltzmann transport, 4 runs (10 atoms): from 6 s (16 bands, 63 irreducible k-points) to 16 s (17 bands, 952 irreducible k-points) on 4 vCPUs (AMD EPYC), summing to 38 s.", "Together these used 64 vCPU-minutes."]}}